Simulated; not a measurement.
{"formula": "Y2HfO5", "space_group": "Cmcm", "property": "Seebeck coefficient against doping and temperature", "of": {"carriers": "electrons"}, "method": {"name": "Boltzmann equation at a constant relaxation time, on r²SCAN's bands with spin–orbit coupling", "program": "The DFT code and BoltzTraP2 26.3.1", "known_error": "In our only tests with gaps over 1 eV in r²SCAN, on three oxides and TiCoSb, whose gaps reach 2.2 eV, it fell short of all 14 measured coefficients, typically by a third. Our checks add no k-points between the lines that a note describes, so a value can occasionally be off by several times what they show, above all where many bands cross near an edge, as in a supercell."}, "notes": ["Each mass is that of one parabolic band with as many electrons and the same conductivity or Seebeck coefficient.", "The values without an axis are for grains of all orientations side by side.", "While one sign of carrier conducts, the coefficient depends on how the relaxation time changes with energy, and not on its length. The second set of values has scattering in proportion to the density of states, which in doped crystals missed measurements by more, nearly always falling short, and sometimes had the wrong sign.", "The highest power factor is sought among the dopings of 10¹⁷ to 10²¹ per cm³ that give the coefficient the carriers' own sign, and leave the Fermi level within 0.5 eV of the gap.", "Doping only moves the Fermi level in the static crystal's bands, which is crude at 10²¹ per cm³. Phonon drag and polarons are left out, and whether the crystal can be so doped or so heated isn't calculated.", "The remaining notes are on the crystal's structure and ground state.", "The gap in r²SCAN is typically 20 to 30% too narrow, by our tests."], "caution": "The crystal's structure or ground state is in some doubt; see the notes after the results.", "values": {"net_doping_per_cm3": [1e+18, 1e+19, 1e+20, 1e+21], "seebeck_coefficient_microvolt_per_K": {"300 K": [-412, -220, -73, null], "600 K": [-502, -306, -131, null], "900 K": [-556, -359, -174, null]}, "seebeck_coefficient_with_scattering_by_density_of_states_microvolt_per_K": {"300 K": [-366, -178, -46, null], "600 K": [-453, -259, -91, null], "900 K": [-504, -307, -126, null]}, "seebeck_coefficient_by_axis_microvolt_per_K": {"a": {"300 K": [-412, -220, -73, null], "600 K": [-502, -307, -131, null], "900 K": [-556, -359, -174, null]}, "b": {"300 K": [-411, -220, -72, null], "600 K": [-501, -305, -129, null], "900 K": [-554, -357, -171, null]}, "c": {"300 K": [null, null, -73, null], "600 K": [-503, -307, -132, null], "900 K": [-558, -361, -176, null]}}, "conductivity_over_relaxation_time_1e18_per_ohm_m_s": {"300 K": [0.052, 0.52, 4.9, null], "600 K": [0.05, 0.5, 4.8, null], "900 K": [0.048, 0.48, 4.6, null]}, "conductivity_over_relaxation_time_by_axis_1e18_per_ohm_m_s": {"a": {"300 K": [0.048, 0.47, 4.5, null], "600 K": [0.046, 0.46, 4.4, null], "900 K": [0.044, 0.44, 4.2, null]}, "b": {"300 K": [0.054, 0.54, 5.1, null], "600 K": [0.052, 0.51, 4.9, null], "900 K": [0.049, 0.49, 4.7, null]}, "c": {"300 K": [null, null, 5.2, null], "600 K": [0.053, 0.52, 5.1, null], "900 K": [0.051, 0.51, 4.9, null]}}, "fermi_level_above_the_conduction_band_bottom_eV": {"300 K": [-0.06, 0.01, 0.14, null], "600 K": [-0.17, -0.05, 0.12, null], "900 K": [-0.31, -0.12, 0.09, null]}, "conductivity_mass_in_electron_masses": {"300 K": [0.54, 0.54, 0.57, null], "600 K": [0.56, 0.57, 0.59, null], "900 K": [0.59, 0.59, 0.61, null]}, "seebeck_mass_in_electron_masses": {"300 K": [0.53, 0.53, 0.54, null], "600 K": [0.54, 0.54, 0.54, null], "900 K": [0.54, 0.54, 0.55, null]}, "highest_power_factor_over_relaxation_time_1e10_W_per_m_K2_s": {"300 K": 3.0, "600 K": 8.2, "900 K": 14}, "doping_at_that_power_factor_per_cm3": {"300 K": 3e+19, "600 K": 9e+19, "900 K": 2e+20}, "seebeck_coefficient_at_that_power_factor_microvolt_per_K": {"300 K": -134, "600 K": -138, "900 K": -139}, "gap_of_these_bands_eV": 4.75}, "structure": {"cell": {"a": 4.091, "b": 11.187, "c": 10.835}, "sites": [["Y", "8f", 0, 0.1395, 0.0662], ["Hf", "4c", 0, 0.8232, 0.25], ["O", "4c", 0, 0.2654, 0.25], ["O", "8f", 0, 0.0486, 0.6191], ["O", "8f", 0, 0.2909, 0.5875]], "relaxed_in": "r²SCAN", "starting_structure": "a calculated one from the Materials Project"}, "ground_state": {"method": "r²SCAN", "program": "dft", "energy_above_hull_meV_per_atom": 50, "magnetic_order": "none"}, "notes_on_the_results": {"notes": ["The bands have a gap of 4.75 eV, against a gap of 4.74 eV without spin–orbit coupling.", "Within 0.3 eV of their bottom, the conduction bands have minima at Γ (one valley).", "The sums count the calculated bands' states within 1.2 eV of the band edges, with BoltzTraP2's limit on the Fermi function's argument (fd._FD_XMAX) set to 60. For the second set, our script finds the mean squared velocity at each energy in bins of 0.005 meV, on up to eight randomly shifted k-meshes.", "BoltzTraP2 interpolated the bands from 436 k-points that symmetry leaves distinct, and misses further points near the edges by about 1 meV. The crystal's lattice planes lie up to 10.8 Å apart, so each k-point near a band edge was put on a line of 12 across the zone, at right angles to those planes. As a check, the sums were repeated with lines of half as many, and with a Fourier series that is smoother from one line to the next, each time with other random shifts. That changes the given tables of Seebeck coefficients and conductivities by 5% or less, with a coefficient's size taken as at least 86 μV/K and at most 500. Any that it changes by over 5%, or doesn't give, is null, as is an axis's coefficient wherever its conductivity is. So is any mass or power factor that rests on one, or itself changes by over 10%, or whose best doping isn't settled.", "A Seebeck coefficient is also null where the Fermi level would lie over 0.5 eV beyond the gap, which wasn't calculated.", "The remaining notes are on the crystal's structure and ground state.", "Another structure of this formula, one from the Materials Project in space group Pnma, lies 18 meV per atom below the crystal."]}, "run_times": {"this_property": ["r²SCAN+SOC single point with band energies, 3 runs (16 atoms, 48 k-points): from 17 s (bands at 27 k-points) to 51 s (bands at 147 k-points) on 16 vCPUs (AMD EPYC), summing to 90 s.", "r²SCAN+SOC single point with band energies, 2 runs (16 atoms, 48 k-points, bands at 134 k-points): 52 to 88 s each on 16 vCPUs (Intel Xeon).", "BoltzTraP2, band interpolation and Boltzmann transport, 3 runs (16 atoms, 16 bands): from 26 s to 31 s (both of those: 436 irreducible k-points) on 4 vCPUs (AMD EPYC), summing to 85 s.", "BoltzTraP2, band interpolation and search for valleys (16 atoms, 16 bands, 174 irreducible k-points): 4 s on 4 vCPUs (Intel Xeon).", "Together these used 67 vCPU-minutes."]}}